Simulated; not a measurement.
{"formula": "Sr6Se5S", "space_group": "C2/m", "property": "Bader charges", "method": {"name": "r²SCAN+rVV10, with Bader's analysis of the density", "program": "our DFT code", "known_error": "In our tests on over 100 crystals, our DFT code's and VASP's mean charges of an element differed by 0.01 e in the median, and by about 0.3 e at most, in perchlorates, where our DFT code's match a calculation with all the electrons."}, "notes": ["A Bader charge is not an oxidation state: in a salt it's usually smaller, and in an alloy it also counts how the atoms share the space.", "Our own script averages the atoms' charges, and gives any maximum of the density on a bond between two like atoms of a non-metal or metalloid to those atoms.", "The remaining notes are on the crystal's structure and ground state.", "The gap in r²SCAN+rVV10 is typically 20 to 30% too narrow, by our tests."], "values": {"mean_charges_e": {"Sr": 1.51, "Se": -1.5, "S": -1.54}, "mean_basin_volumes_Å3": {"Sr": 19.4, "Se": 40.9, "S": 37.4}}, "structure": {"cell": {"a": 7.6, "b": 13.162, "c": 7.598, "beta": 109.48}, "sites": [["Sr", "4i", 0.2546, 0, 0.7468], ["Sr", "8j", 0.2464, 0.3361, 0.7473], ["Se", "2a", 0, 0, 0], ["Se", "4g", 0, 0.3324, 0], ["Se", "4h", 0, 0.1666, 0.5], ["S", "2d", 0, 0.5, 0.5]], "relaxed_in": "r²SCAN+rVV10", "starting_structure": "a calculated one from the Alexandria database"}, "ground_state": {"method": "r²SCAN+rVV10", "program": "our DFT code", "energy_above_hull_meV_per_atom": 4, "magnetic_order": "none"}, "run_times": {"this_property": ["Our DFT code, r²SCAN+rVV10 single point with Bader charges (12 atoms, 5×5×5 k-mesh): 12 s on 16 vCPUs (AMD EPYC)."]}}